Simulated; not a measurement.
{"formula": "Rh6In2N", "space_group": "Fm-3m", "property": "optical response and colour of a metal", "method": {"name": "r²SCAN", "program": "dft", "known_error": "In our tests on 21 metals, its reflectance near 633 nm missed the measured one by 4 percentage points in the median, but by 19 to 28 in copper, TiN and AuAl₂, and in an earlier test by 38 in VN."}, "notes": ["The spectrum is that of independent particles, without local fields or spin–orbit coupling. The free electrons' damping isn't calculated, but taken as 0.1 eV. The transitions between bands are smeared by 0.1 eV, and their lifetimes, which would smooth peaks and dips, are left out.", "A reflectance is a flat surface's at normal incidence, and the colour is that of its mirror reflection in daylight. They and ε are means over polarisations. The film is free-standing and has that mean ε, and the sunlight is AM1.5G. The sphere is far smaller than the wavelength, and a value for a range is a mean over photon energy. The dip is the lowest clear local minimum from 390 to 750 nm, and its place is only rough.", "The lowest plasmon is taken as the first energy at which ε₁ rises through zero with an ε₂ under 2, or under 5 if that zero is sharp. The strongest peak of energy loss can lie far higher. Over 8 eV ε₁ often grazes zero, so the plasmon can be many eV wide, and another zero could have counted. Its energy hasn't been tested against measurement."], "structure": {"cell": {"a": 7.99}, "sites": [["Rh", "24e", 0.2543, 0, 0], ["In", "8c", 0.25, 0.25, 0.25], ["N", "4a", 0, 0, 0]], "relaxed_in": "r²SCAN", "starting_structure": "a calculated one from the Alexandria database"}, "values": {"unscreened_plasma_energy_of_free_electrons_eV": 4.03, "lowest_plasmon_eV": 21.01, "interband_onset_eV": null, "reflectance_percent": {"450 nm": 44, "550 nm": 58, "633 nm": 62, "650 nm": 62}, "permittivity_at_633_nm": {"ε1": -7.0, "ε2": 22}, "dip_in_reflectance": {"wavelength_nm": 450, "reflectance_percent": 44}, "interband_ε2": {"0.5 eV": 35, "0.75 eV": 38, "1 eV": 40, "1.25 eV": 55, "1.5 eV": 48, "2 eV": 21, "3 eV": 17, "5 eV": 8.3}, "plasmonic_quality_−ε1/ε2_at_633_nm": 0.32, "colour_CIELAB": {"L*": 81, "a*": -2, "b*": 12, "C*": 12}, "sunlight_absorbed_by_an_opaque_piece_percent": 39, "daylight_through_a_10_nm_film_percent": 24, "absorption_of_a_small_sphere_in_water_um2_per_um3": {"400 to 700 nm": 15, "700 to 1350 nm": 3.1}, "mean_interband_ε2_from_800_to_2500_nm": 45}, "ground_state": {"method": "r²SCAN", "program": "dft", "energy_above_hull_meV_per_atom": 10, "magnetic_order": "none"}, "notes_on_the_results": {"notes": ["The mean ε₁ first rises through zero at 0.60 eV, but with an ε₂ of 42 that is too damped to count as a plasmon. The lowest zero that is sharp, or has little loss, is the plasmon at 21.01 eV.", "Up to 8 eV, the mean ε₂ of the transitions between bands has local peaks of 55 at 1.3 eV and 17 at 3.0 eV. It is already over 1 at 0.3 eV, the lowest energy that is looked at, so no onset is given. A clear window, in which it stays under 1 just above the plasmon, is looked for only where the plasmon lies under 5 eV.", "Between 0.5 and 5 eV, a small sphere of it in water absorbs with its most prominent peak at 2.57 eV, where its cross-section for each volume is 22 μm² per μm³ and ε is −1.6 + 12i. By 5 eV that cross-section has risen further, to 59. The sphere's plasmon needs ε₁ near −3.5 and a small ε₂."]}, "run_times": {"this_property": ["r²SCAN single point with independent-particle optics (9 atoms, 8×8×8 k-mesh, 138 bands, k·p interpolation between the k-points): 52 s on 4 vCPUs (AMD EPYC)."]}}